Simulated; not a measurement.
{"formula": "Na4UMo4O16", "space_group": "I4_1/a", "property": "a calculation that gave no result", "of": {"calculation": "the phonons' Boltzmann equation", "settings": {"functional": "r2SCAN+U", "temperature": 300, "grain": 100}}, "method": {"name": "the phonons' Boltzmann equation, for the crystal as relaxed in r²SCAN+U (U = 1 eV on uranium and 2.7 eV on Mo)", "program": "dft"}, "notes": ["The remaining notes are on the crystal's structure and ground state.", "The ground state's moments on uranium are the spins alone, without the orbital moments that spin–orbit coupling brings. The real moments on uranium, and their order, may be quite different, or they may vanish.", "In our tests on UO₂, CeO₂ and CeF₃, the gap in r²SCAN+U was about 1 to 3 eV too narrow (against the measured gaps in Chen and Kaltsoyannis, J. Phys. Chem. C 126, 11426, 2022; Lukens et al., Chemical Science, 2023; and Itoh et al., Journal of Luminescence, 2009).", "With spin–orbit coupling a gap in r²SCAN+U is usually too narrow, so it needn't be nearer the real one than the gap without.", "r²SCAN+U can choose the wrong magnetic order, or give one to a crystal that really has none."], "caution": "The crystal's structure or ground state is in some doubt; see the notes after the results.", "structure": {"origin_choice": 2, "cell": {"a": 11.353, "c": 11.748}, "sites": [["Na", "16f", 0.118, 0.0313, 0.3443], ["U", "4a", 0, 0.25, 0.125], ["Mo", "16f", 0.0909, 0.0683, 0.8678], ["O", "16f", 0.0407, 0.4065, 0.7971], ["O", "16f", 0.061, 0.3642, 0.2856], ["O", "16f", 0.0855, 0.4255, 0.0603], ["O", "16f", 0.179, 0.4569, 0.4793]], "relaxed_in": "r²SCAN+U (U = 1 eV on uranium and 2.7 eV on Mo)", "starting_structure": "a calculated one from the Materials Project"}, "ground_state": {"method": "r²SCAN+U", "program": "dft", "energy_above_hull_meV_per_atom": 0, "magnetic_order": "ferromagnetic", "kind_of_order_is_decided_in_this_method": false}, "notes_on_the_results": {"notes": ["It was stopped before it finished.", "The remaining notes are on the crystal's structure and ground state.", "The magnetic order is undecided, since the lowest states are too close to rank with confidence.", "An order of the f orbitals shifts atoms by up to 0.02 Å, which is averaged out in the structure that is given.", "The ground state's band edges weren't searched for again with spin–orbit coupling, so its gap with that may be too wide."]}, "run_times": {"this_calculation": ["PBEsol+U single point, 3 runs (50 atoms, 16 k-points, spin-polarised): 60 s to 9.0 min each on 16 vCPUs (Intel Xeon), summing to 16 min.", "Drawing of randomly displaced supercells: 7 s on 4 vCPUs (AMD EPYC).", "PBEsol+U search for the lowest filling of the orbitals (50 atoms, 4 k-points, spin-polarised, light settings): 7.8 min on 16 vCPUs (Intel Xeon).", "r²SCAN+U single point, with its SCF unconverged, 19 runs (spin-polarised): from 16 min (150 atoms, 4 k-points) to 3.1 h (150 atoms, 9 k-points) on 16 vCPUs, summing to 14 h.", "r²SCAN+U single point, with its SCF unconverged, 22 runs (spin-polarised): from 25 min (250 atoms, 2 k-points) to 7.0 h (250 atoms, 2×2×2 k-mesh) on 32 vCPUs (Intel Xeon), summing to 31 h.", "PBEsol+U relaxation, 2 runs (50 atoms, spin-polarised): 16 min (16 k-points, 18 steps) and 24 min (60 k-points, 2 steps) on 16 vCPUs.", "PBEsol+U single point with band energies, 2 runs (50 atoms, 60 k-points, spin-polarised): 7.8 min (bands at 25 k-points) and 17 min (bands at 54 k-points) on 16 vCPUs (Intel Xeon).", "PBEsol+U DFPT permittivity and Born charges with their ground state, with its SCF unconverged (50 atoms, 16 k-points, spin-polarised): 27 min on 16 vCPUs (AMD EPYC).", "PBEsol+U DFPT permittivity and Born charges with their ground state (50 atoms, 16 k-points, spin-polarised): 2.6 h on 16 vCPUs (Intel Xeon).", "r²SCAN+U single point, 10 runs (spin-polarised): from 42 min (150 atoms, 4 k-points) to 3.1 h (250 atoms, 2 k-points) on 32 vCPUs, summing to 13 h.", "r²SCAN+U single point (150 atoms, 4 k-points, spin-polarised): 47 min on 16 vCPUs (Intel Xeon).", "r²SCAN+U single point, out of memory, 6 runs (250 atoms, spin-polarised): from 18 s (4 k-points) to 65 s (2×2×2 k-mesh) on 32 vCPUs, summing to 3.8 min.", "Together these used 1718 vCPU-hours."]}}